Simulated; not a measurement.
{"formula": "Hf2MnFe3", "space_group": "R-3m", "property": "surface energy and work function", "of": {"face": "(0 0 0 1)", "terminations": ["Hf, with Mn at 0.52 Å beneath it as cut", "3 Fe, with Hf at 1.54 Å beneath it as cut"]}, "method": {"name": "r²SCAN on a slab", "program": "dft", "known_error": "In our r²SCAN tests on four faces of Fe and Ni, work functions were 0.25 to 1.0 eV too low, and Fe's mean surface energy matched measurement; other magnets' are untested."}, "notes": ["The slab was started in the crystal's magnetic order, and no other was tried at the face.", "The surface stress is rough: in our test on one face of a metal, it went from 0.8 to 1.9 N/m with the mesh and the thickness.", "The moments are sizes, for each element's outermost atoms, however deep those lie. Each is within a sphere whose radius is about 0.4 of its atom's shortest bond, so a change in that bond at the face changes the value by that alone.", "The cut breaks 42.4 Hf–Fe (2.92 to 2.96 Å), 14.1 Mn–Fe (2.51 Å) and 4.7 Hf–Hf (3.09 Å) bonds per nm², for the two new faces together.", "The slab's two sides differ, so its energy and stress are their means, and any pair of numbers is in the order of the terminations.", "The slab is bare and stoichiometric. A learned potential (PET-OMat) chose its cut and starting positions, from which r²SCAN relaxed it, with its middle held. A reconstruction may have been missed, and no other thickness was tried.", "The values leave out spin–orbit coupling.", "The remaining notes are on the crystal's structure and ground state.", "r²SCAN puts the magnetic metals Cr, Fe and Co too low in energy beside many of their compounds, so one that has been made can seem unstable, most of all where that element is among its competing phases.", "r²SCAN can give a metal moments that are too large, or that the real one lacks, and can choose the wrong order."], "values": {"mean_surface_energy_J_per_m2": 2.45, "work_function_eV": [4.01, 4.28], "mean_tensile_surface_stress_averaged_over_directions_N_per_m": 0.6, "outer_atoms_move_out_from_slab_middle_A": [{"Hf": -0.11}, {"Fe": -0.07}], "moment_within_spheres_of_topmost_atoms_μB": [{"Hf": 0.56, "Mn": 3.51, "Fe": 2.37}, {"Hf": 0.62, "Mn": 2.74, "Fe": 2.79}], "their_moment_within_spheres_in_the_crystal_μB": [{"Hf": 0.64, "Mn": 2.73, "Fe": 2.37}, {"Hf": 0.64, "Mn": 2.73, "Fe": 2.37}]}, "structure": {"cell": {"a": 4.951, "c": 12.396}, "sites": [["Hf", "6c", 0, 0, 0.3755], ["Mn", "3a", 0, 0, 0], ["Fe", "9d", 0.5, 0, 0.5]], "relaxed_in": "r²SCAN", "starting_structure": "a calculated one from the Alexandria database", "slab": {"atoms": 18, "thickness_A": 12.4, "surface_cell": {"a": 4.95, "b": 4.95, "gamma": 120.0}}}, "ground_state": {"method": "r²SCAN", "program": "dft", "energy_above_hull_meV_per_atom": 14, "magnetic_order": "ferrimagnetic"}, "notes_on_the_results": {"notes": ["Another cut of this face gives 2.62 J/m², as the mean of its two sides."]}, "run_times": {"this_property": ["The learned potential PET-OMat, first guess at the structure, which DFT may not use (6 atoms): 7 s on 4 vCPUs (AMD EPYC).", "The learned potential PET-OMat, screening and relaxations of candidate slabs, 4 runs (at most 96 atoms): from 28 s (1 face) to 2.2 min (12 faces) on 16 vCPUs, summing to 4.1 min.", "r²SCAN relaxation in a fixed cell, 6 runs (spin-polarised, cell with vacuum, 5 steps): from 46 s (18 atoms, 64 k-points) to 6.4 min (36 atoms, 36 k-points) on 16 vCPUs, summing to 20 min.", "r²SCAN single point, 12 runs (spin-polarised): from 37 s (6 atoms, 1,936 k-points) to 6.2 min (36 atoms, 77 k-points, cell with vacuum) on 16 vCPUs, summing to 29 min.", "Together these used 14 vCPU-hours.", "These runs were for 6 cuts of its faces together."]}}